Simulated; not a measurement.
{"formula": "CsCuBr3", "space_group": "C222_1", "property": "effective masses", "method": {"name": "r²SCAN+rVV10 without spin–orbit coupling or phonons, as the bare bands' conductivity masses, averaged over each edge's carriers at 300 K", "program": "The DFT code and BoltzTraP2 26.3.1"}, "notes": ["A carrier's mass is the harmonic mean over directions.", "The distance to the next band is the least at one k-point, among the states within 0.1 eV of the edge.", "The moments are held in their order, which a real crystal may have lost at 300 K. Another order, even of nearly the same energy, can halve or double a heavy mass.", "The remaining notes are on the crystal's structure and ground state.", "Without a U, the gap in r²SCAN+rVV10 of a compound with moments on an open d shell can be several times too narrow.", "r²SCAN+rVV10 can choose the wrong magnetic order, or give one to a crystal that really has none."], "caution": "Some of these results are doubtful; see the notes after them.", "structure": {"cell": {"a": 7.546, "b": 12.673, "c": 12.462}, "sites": [["Cs", "4a", -0.0185, 0, 0], ["Cs", "4b", 0, 0.3239, 0.25], ["Cu", "8c", -0.01, 0.343, 0.8772], ["Br", "4a", 0.4899, 0, 0], ["Br", "4b", 0, 0.8097, 0.25], ["Br", "8c", 0.2442, 0.4247, 0.7261], ["Br", "8c", 0.291, 0.2387, 0.4881]], "relaxed_in": "r²SCAN+rVV10", "starting_structure": "a measured one from the Crystallography Open Database"}, "values": {"electron_mass_mₑ": 6.8, "electron_masses_by_direction_mₑ": {"along b": 3.6, "along a": 9.8, "along c": 16}, "electron_density_of_states_mass_mₑ": 6.1, "effective_density_of_conduction_states_at_300_K_per_cm3": 3.8e+20, "distance_to_the_next_conduction_band_of_its_spin_eV": 0.0, "hole_mass_mₑ": 2.3, "hole_masses_by_direction_mₑ": {"along a": 1.2, "along c": 3.9, "along b": 4.3}, "hole_density_of_states_mass_mₑ": 2.3, "effective_density_of_valence_states_at_300_K_per_cm3": 8.8e+19, "distance_to_the_next_valence_band_of_its_spin_eV": 0.0}, "ground_state": {"method": "r²SCAN+rVV10", "program": "dft", "energy_above_hull_meV_per_atom": 0, "magnetic_order": "antiferromagnetic"}, "notes_on_the_results": {"notes": ["HSE06 puts a band edge in another valley, so the masses may differ from these.", "The gap of these bands, 0.58 eV, is well under HSE06's, 1.80, but HSE06 can overstate the gaps of such compounds, so either may be the nearer.", "The magnetic cell is twice as large as the crystal's primitive cell. That folds the bands, so the next band can be the same one, brought from another wavevector.", "The remaining notes are on the crystal's structure and ground state.", "The crystal's relaxation moved far from the starting structure."], "on_the_method": {"known_error": "We have no test on magnets or on bands as narrow as its electrons', whose masses depend strongly on the functional, and whose real carriers often hop as small polarons."}}, "run_times": {"this_property": ["r²SCAN+rVV10 single point with band energies, 7 runs (40 atoms, 45 k-points, spin-polarised): from 74 s (bands at 16 k-points) to 7.9 min (bands at 160 k-points) on 16 vCPUs (AMD EPYC), summing to 39 min.", "BoltzTraP2, band interpolation and Boltzmann transport (40 atoms, 24 bands, 182 irreducible k-points): 4 s on 4 vCPUs (AMD EPYC).", "Together these used 10 vCPU-hours."]}}